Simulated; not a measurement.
{"what": "the N 1s and Ti 2p XPS lines at a defect", "defect": "interstitial N", "place": "1.2 Å from the electrode's outer plane at interface 1", "stack": "amorphous HfO₂ between TiN(001) electrodes with 5.2 more O per nm²", "series": ["XPS lines: Interstitials at interface 1, in a stack of amorphous HfO₂ between TiN(001) electrodes with 5.2 more O per nm², by the element", "XPS lines: Interstitial N at the interface, for amorphous HfO₂ between electrodes, by the electrode"], "model": "The clean cell has 301 atoms and an area of 116 Å², with sides of 10.8 and 10.8 Å. It repeats the electrode and the oxide with no vacuum, so it's a shorted capacitor with two interfaces, whose outer planes of metal are 20.0 Å apart. The electrode is 5 atomic planes of rock-salt TiN(001). It has r²SCAN's lattice. The oxide has 6 O atoms beyond its formula for each interface. So thin a glass lies partly in layers along the electrodes. In r²SCAN this glass's bands lie about 0.3 eV higher in its middle than near its faces, which a charged defect feels. The learned potential PET-MAD melted the oxide and cooled it over 19 ps to its bulk's density, with springs that kept the electrode whole and the layers from mixing. r²SCAN took the lowest of 3 such stacks, tried 14 local disturbances on it (none of the last round lowered it by over 0.06 eV), and relaxed its atoms and period. It is one model, and a real interface has many structures. A barrier comes from a straight line through the oxide's inner potentials, extended towards the metal, though in a glass they can bend. ", "method": "XPS binding energies by ΔSCF in VASP 6.6.1, with plane waves to 420 eV and PAW potentials, in the meta-GGA r²SCAN, the meta-GGA LAK and the GGA PBEsol, each self-consistent. A binding energy is the total energy with one core electron taken from one atom, less the ground state's, with the atoms held. The valence electrons relax about the hole. The hole is spherical and has no spin, and the other core electrons are frozen, so there are no multiplets, spin–orbit splittings, satellites or widths. The structures were relaxed beforehand in our DFT code's r²SCAN. The runs have the one k-point (¼, ¼, 0), 0.2 eV of Gaussian smearing and no spin. The electron goes to the Fermi level, so the cell stays neutral. The hole's periodic images are removed by this study's own model of a Gaussian charge between grounded plates, with the oxide's calculated optical permittivity. The metal's electrons screen the hole, partly on its own atom, whose gain is counted in the bands within about 1 eV of the Fermi level. Holes are made only in the metal and within about 5.5 Å of it, since in so small a cell a further one and its images can pull the oxide's conduction band down to the Fermi level. The defect has the lowest form that a search found near its site, from starts that were built by rule or proposed by learned potentials. It's named as it was built, and its bonds show what it became. Only a few of the added and near atoms have a hole. Most near ones were picked for a bond to an added atom or for the largest change of their potential in our DFT code, so they aren't typical. The Fermi level sets its charge. Its own images are removed by that model too, with the static permittivity and a charge that is fitted to the far atoms' levels. The PAW files are Hf_sv_GW, N, O and Ti_sv. Where mixing didn't settle, a run went on by direct minimisation, and any error from FEXCP is that first try's.", "known_errors": "Against measurements, this study's HSE06 values (r²SCAN's at metals) were off on average by 0.32 eV (28.4%) in 55 shifts of atoms at interfaces or defects (with the right sign in 50 of the 51 of 0.3 eV or more), 0.33 eV (12.1%) in 16 shifts between layers (with the right sign in 16 of the 16 of 0.3 eV or more) and 0.42 eV (42% of a typical shift of 1 eV) in 38 lines counted from another element's or from a metal's Fermi level. Our marks are 25% with nine right signs in ten for each of the first two groups, and 0.5 eV for the third. By those, the first misses. Without GeO₂'s values, whose miss led us to change Ge's PAW file, the first group was 0.29 eV (26.6%) off, and the first misses. 49 more measured values have no calculated one. A measured peak's assignment to a bonding is itself often inferred, and some were measured on another shell, as Ga's and Ge's 3d. As a test of the frozen core, HSE06's shifts between gas molecules were set against all-electron ΔSCF in PySCF: N 1s was, on average over 5 shifts, 0.07 eV (2%) off; Ti 2p was, in one shift, 0.29 eV (7%) too large. The oxide's binding energies include this model's interface dipole, and are probably too high: against 18 measurements, such stacks' barriers for electrons in our DFT code's HSE06 were 0.8 eV off on average (25%) with oxidised interfaces and 1.3 eV (42%) with stoichiometric ones, mostly too low. In r²SCAN, in two stacks on Ru, a 4 × 4 mesh of k-points lowered the metal's line by 0.12 to 0.13 eV, which can be most of a metal atom's shift, and six of the oxide's by up to 0.06 eV (6% of a shift of 1 eV). In four stacks, twice the area moved eight of the oxide's lines by −0.07 to +0.12 eV. It raised most those whose hole draws part of an electron into the oxide, as happens where the barrier is low. ", "notes": ["With the defect, 10 bonds beyond the defect's own atoms have formed or broken, so the changes include a rearrangement of the stack.", "In r²SCAN this glass's bands lie about 0.3 eV higher in its middle than near its faces, which a charged defect feels. "], "conventions": "A shift is positive where the binding energy is higher, and counts from a layer's mean line in the clean stack: N 1s and Ti 2p from that of the electrode. A mean line is that of the layer's regular inner atoms, with their mean initial state and the mean screening of up to three of them. In the oxide they are those 3 to 5.5 Å from the metal, which screens them more than it would a thick film, and so unevenly that this zero is uncertain by a few tenths of an eV. A shift's initial-state part is that of the core's Kohn–Sham level in the ground state, and its final-state part is the rest, which comes from how the hole is screened. Each binding energy is calculated as a difference from the same line in a gas, and put on an absolute scale by the measured N 1s at 405.56 eV in NH₃ (as given in Huang, J. Chem. Theory Comput., 20, 7990, 2024) and Ti 2p₃/₂ at 465.4 eV in TiCl₄ (as given in Kahk, Faraday Discuss., 236, 364, 2022). A shift uses no measured value. Bader charges are our DFT code's, in r²SCAN, without the hole. Atoms keep their numbers in the clean stack. A depth counts from the plane that divides two layers, which an interface's own atoms can lie on either side of. Added atoms follow the last. A change is an atom's binding energy with the defect, less its own in the clean stack. Places in Å count from the defect's centre, with z across the layers.", "mean_lines_of_the_clean_stack": [{"line": "Ti 2p", "layer": "electrode", "inner_atoms": 13, "of_which_a_hole_counts_in_the_mean": 1, "shift_eV": "the zero", "Ti 2p₃/₂ binding energy from the Fermi level, eV": {"r²SCAN": 455.06, "LAK": 454.93, "PBEsol": 455.51}, "standard_deviation_of_their_initial_state_shifts_in_PBEsol_eV": 0.03}, {"line": "N 1s", "layer": "electrode", "inner_atoms": 13, "of_which_a_hole_counts_in_the_mean": 1, "shift_eV": "the zero", "N 1s binding energy from the Fermi level, eV": {"r²SCAN": 397.29, "LAK": 397.24, "PBEsol": 397.5}, "standard_deviation_of_their_initial_state_shifts_in_PBEsol_eV": 0.02}], "the_same_atoms_in_the_clean_stack": [{"atom": "N120", "place": "in the electrode's outer plane at interface 1", "bonds_angstrom": {"Ti110": 2.077, "Ti100": 2.098, "Ti124": 2.113, "Ti128": 2.189, "Ti123": 2.198}, "bader_charge": -1.69, "N 1s shift, eV": {"r²SCAN": -0.82, "LAK": -0.85, "PBEsol": -0.79}, "parts_of_PBEsol's_shift_eV": {"initial_state": -0.65, "final_state": -0.14}, "N 1s binding energy from the Fermi level, eV": {"r²SCAN": 396.46, "LAK": 396.39, "PBEsol": 396.71}}, {"atom": "Ti128", "place": "in the electrode's outer plane at interface 1", "bonds_angstrom": {"O192": 1.87, "N127": 2.069, "N108": 2.132, "N121": 2.139, "N120": 2.189, "N98": 2.298}, "bader_charge": 2.05, "Ti 2p shift, eV": {"r²SCAN": 1.0, "LAK": 1.06, "PBEsol": 0.84}, "parts_of_PBEsol's_shift_eV": {"initial_state": 0.69, "final_state": 0.15}, "Ti 2p₃/₂ binding energy from the Fermi level, eV": {"r²SCAN": 456.06, "LAK": 455.99, "PBEsol": 456.35}}], "with_the_defect": [{"place": "1.2 Å outside the electrode's outer plane at interface 1", "new_bonds_angstrom": {"N120–N302": 1.38, "Ti124–O188": 2.09, "Ti124–O216": 1.82, "Ti124–N302": 2.04, "Ti128–N302": 1.99, "Hf176–O223": 2.4, "Hf176–O292": 2.11, "Hf201–N302": 2.28}, "broken_bonds_angstrom": {"N90–Ti124": 4.27, "N112–Ti124": 4.08, "N113–Ti124": 3.25, "N120–Ti124": 3.18, "Hf176–O216": 3.41, "Hf211–O253": 2.9}, "atoms_with_a_hole": [{"atom": "N302", "which": "added", "place": "1.2 Å outside the electrode's outer plane at interface 1", "bonds_angstrom": {"N120": 1.38, "Ti128": 1.992, "Ti124": 2.041, "Hf201": 2.283}, "bader_charge": -0.92, "N 1s shift, eV": {"r²SCAN": 0.11, "LAK": 0.08, "PBEsol": 0.1}, "parts_of_PBEsol's_shift_eV": {"initial_state": -0.07, "final_state": 0.17}, "N 1s binding energy from the Fermi level, eV": {"r²SCAN": 397.39, "LAK": 397.32, "PBEsol": 397.6}}, {"atom": "N120", "which": "bonded to the added N", "place": "in the electrode's outer plane at interface 1", "bonds_angstrom": {"N302": 1.38, "Ti100": 2.097, "Ti110": 2.135, "Ti123": 2.247}, "bader_charge": -1.06, "N 1s shift, eV": {"r²SCAN": 0.53, "LAK": 0.51, "PBEsol": 0.53}, "parts_of_PBEsol's_shift_eV": {"initial_state": 0.51, "final_state": 0.02}, "N 1s binding energy from the Fermi level, eV": {"r²SCAN": 397.82, "LAK": 397.75, "PBEsol": 398.03}, "change_eV": {"r²SCAN": 1.36, "LAK": 1.36, "PBEsol": 1.32}, "parts_of_PBEsol's_change_eV": {"initial_state": 1.16, "final_state": 0.16}}, {"atom": "Ti128", "which": "bonded to the added N", "place": "in the electrode's outer plane at interface 1", "bonds_angstrom": {"N302": 1.992, "N108": 2.03, "O192": 2.064, "N127": 2.076, "N121": 2.252, "N98": 2.254}, "bader_charge": 2.01, "Ti 2p shift, eV": {"r²SCAN": 0.67, "LAK": 0.73, "PBEsol": 0.52}, "parts_of_PBEsol's_shift_eV": {"initial_state": 0.33, "final_state": 0.19}, "Ti 2p₃/₂ binding energy from the Fermi level, eV": {"r²SCAN": 455.73, "LAK": 455.66, "PBEsol": 456.02}, "change_eV": {"r²SCAN": -0.33, "LAK": -0.32, "PBEsol": -0.33}, "parts_of_PBEsol's_change_eV": {"initial_state": -0.36, "final_state": 0.03}}], "near_atoms_angstrom": {"N302": [0.0, 0.0, 0.0], "N120": [0.68, -0.31, -1.16], "Ti128": [-1.5, -0.81, -1.03], "Ti124": [-0.99, 1.63, 0.72], "Hf201": [-0.22, -1.23, 1.91], "O192": [-2.02, -1.34, 0.89], "O132": [0.56, 2.33, 1.19], "N121": [-1.96, 1.39, -1.2], "O216": [-1.21, 0.73, 2.29], "O230": [1.23, -2.32, 0.73], "Ti110": [1.17, -2.39, -1.23], "O291": [2.93, 0.19, 0.74], "Ti123": [2.83, 0.33, -1.11], "N108": [-0.99, -2.75, -1.35], "O268": [1.51, -0.64, 2.8], "Ti100": [0.63, -0.16, -3.25], "N112": [2.51, 2.29, -1.26]}, "PBEsol's initial-state changes of the near atoms' lines, with no hole, eV": {"N120 1s": 1.16, "Ti128 2p": -0.36, "Ti124 2p": 0.21, "Hf201 4f": -0.04, "O192 1s": -0.53, "O132 1s": 0.05, "N121 1s": -0.16, "O216 1s": 0.51, "O230 1s": 0.04, "Ti110 2p": -0.2, "O291 1s": 0.01, "Ti123 2p": 0.01, "N108 1s": -0.07, "O268 1s": -0.13, "Ti100 2p": 0.11, "N112 1s": -0.32}}], "agreement_of_the_functionals_on_the_changes": {"margin": 0.1, "all methods": {"on_each_atom's_sign": {"agree": 2, "disagree": 0}, "on_each_pair's_order": {"agree": 1, "disagree": 0}}, "LAK against r²SCAN": {"on_each_atom's_sign": {"agree": 2, "disagree": 0}, "on_each_pair's_order": {"agree": 1, "disagree": 0}, "mean_difference": 0.005, "mean_absolute_difference_as_percent_of_the_mean_size": 0.6, "mean_absolute_difference_in_changes_between_atoms_as_percent_of_their_mean_size": 0.6}, "PBEsol against r²SCAN": {"on_each_atom's_sign": {"agree": 2, "disagree": 0}, "on_each_pair's_order": {"agree": 1, "disagree": 0}, "mean_difference": -0.02, "mean_absolute_difference_as_percent_of_the_mean_size": 2.4, "mean_absolute_difference_in_changes_between_atoms_as_percent_of_their_mean_size": 2.4}}, "median minutes for one hole on 32 CPUs, with each functional starting from the last one's orbitals": {"PBEsol": 16.7, "r²SCAN": 13.5, "LAK": 11.1}, "run_times": ["single points of the ground state in VASP, in PBEsol, then r²SCAN, then LAK, 2 runs (301 to 302 atoms): 2,265 to 3,814 s each on 32 vCPUs (AMD EPYC).", "single points with a core hole in VASP, in PBEsol, then r²SCAN, then LAK, 7 runs (301 to 302 atoms): 1,864 to 3,197 s each on 32 vCPUs (AMD EPYC, Intel Xeon)."]}